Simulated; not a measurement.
{"formula": "SrMgSbBr", "space_group": "R-3m", "property": "electric field gradients and quadrupole couplings", "method": {"name": "r²SCAN+rVV10", "program": "dft", "known_error": "In our tests on 74 crystals, 83 quadrupole couplings of various elements lay typically 10% from the measured ones, and within 25% four times in five, though small ones can be far off."}, "notes": ["The gradients are for atoms at rest. Vzz is the tensor's principal value of largest size. A coupling is the size of eQVzz/h, for the isotope's tabulated quadrupole moment Q (Stone, IAEA, INDC(NDS)-0833, 2021).", "Spin–orbit coupling is left out, which can move the gradients at and beside Sb. In our tests it moved some heavy elements' by next to nothing, and Bi's in Bi₂Se₃ by over half.", "The remaining notes are on the crystal's structure and ground state.", "The gap in r²SCAN+rVV10 is typically 20 to 30% too narrow, by our tests.", "With spin–orbit coupling a gap in r²SCAN+rVV10 is usually too narrow, so it needn't be nearer the real one than the gap without."], "structure": {"cell": {"a": 4.716, "c": 39.53}, "sites": [["Sr", "6c", 0, 0, 0.0995], ["Mg", "6c", 0, 0, 0.3081], ["Sb", "6c", 0, 0, 0.3813], ["Br", "6c", 0, 0, 0.1987]], "relaxed_in": "r²SCAN+rVV10", "starting_structure": "a calculated one from the Alexandria database"}, "values": {"sites": {"Sr": {"Vzz_1e21_V_per_m2": 1.99, "asymmetry": 0.0, "isotope": "87Sr", "quadrupole_coupling_size_MHz": 14.7, "highest_NQR_line_MHz": 2.44}, "Mg": {"Vzz_1e21_V_per_m2": 0.041, "asymmetry": 0.0, "isotope": "25Mg", "quadrupole_coupling_size_MHz": 0.199, "highest_NQR_line_MHz": 0.06}, "Sb": {"Vzz_1e21_V_per_m2": -0.79, "asymmetry": 0.0, "isotope": "121Sb", "quadrupole_coupling_size_MHz": 10.4, "highest_NQR_line_MHz": 3.11}, "Br": {"Vzz_1e21_V_per_m2": -2.7, "asymmetry": 0.0, "Vzz_axis": "along c", "isotope": "79Br", "quadrupole_coupling_size_MHz": 20.1, "highest_NQR_line_MHz": 10.1}}}, "ground_state": {"method": "r²SCAN+rVV10", "program": "dft", "energy_above_hull_meV_per_atom": 23, "magnetic_order": "none"}, "notes_on_the_results": {"notes": ["By Löwdin's projections, Br's p orbital along the axis of Vzz holds 1.82 electrons, and the two across it 1.80 each on average. These counts move charge from anions to cations, so they compare only between sites with like neighbours, and to about 0.03 electron. In our tests an imbalance of under 0.2 electron followed the gradient poorly."]}, "run_times": {"this_property": ["r²SCAN+rVV10 single point with electric field gradients (8 atoms, 169 k-points): 20 s on 4 vCPUs (Intel Xeon).", "r²SCAN+rVV10 single point (8 atoms, 169 k-points): 26 s on 4 vCPUs (Intel Xeon).", "Together these used 3.1 vCPU-minutes."]}}